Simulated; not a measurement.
{"formula": "SnGe2Se3", "space_group": "P3m1", "property": "Pockels effect", "method": {"name": "r²SCAN perturbation theory for χ⁽²⁾, the Raman tensors and the Born charges, and r²SCAN+rVV10 finite displacements for the vibrations at Γ, in a clamped cell at 0 K and at low optical frequency", "program": "The DFT code, with our own scripts for combining those by Veithen, Gonze and Ghosez's formula", "known_error": "The error of these figures isn't known, since our tests against measurement counted no such run."}, "notes": ["Where a cation has a lone pair, as Pb, Bi and Sn can, r²SCAN can greatly overstate the polar distortion, as it did in PbTiO₃ and Sn₂P₂S₆.", "The values leave out spin–orbit coupling."], "caution": "Some of these results are doubtful; see the notes after them.", "structure": {"cell": {"a": 4.005, "c": 10.487}, "sites": [["Sn", "1a", 0, 0, 0], ["Ge", "1b", "1/3", "2/3", 0.3425], ["Ge", "1c", "2/3", "1/3", 0.659], ["Se", "1a", 0, 0, 0.5326], ["Se", "1b", "1/3", "2/3", 0.8497], ["Se", "1c", "2/3", "1/3", 0.2155]], "relaxed_in": "r²SCAN+rVV10", "starting_structure": "a calculated one from the Open Quantum Materials Database"}, "values": {"largest_r_pm_per_V": null, "largest_n3r_pm_per_V": null, "largest_n3r_over_the_permittivity_along_the_field_pm_per_V": null}, "ground_state": {"method": "r²SCAN+rVV10", "program": "dft", "energy_above_hull_meV_per_atom": 63, "magnetic_order": "none"}, "notes_on_the_results": {"notes": ["This run failed a check, so its figures are only in these notes, as calculated, and aren't given as values. In r²SCAN+rVV10 the least direct gap is only 0.39 eV, under our limit of 0.7 eV, below which a response of third order depends strongly on the gap, and may not be converged.", "The electrons' response keeps r²SCAN's own gap, which is about 0.7 eV on its k-mesh, though a mesh can miss the band edges. The cell is clamped, as above its acoustic resonances, so the part that a piezoelectric strain adds is left out.", "r in pm/V, with its electrons' and its ions' parts in brackets, and x along a and z along c: r₅₁ = −40.7 (−9.67, −31.0), r₂₂ = +18.5 (+9.12, +9.35), r₃₃ = −15.6 (−8.07, −7.51), r₁₃ = −13.7 (−9.10, −4.59), and symmetry gives the rest.", "The largest coefficient for any polarisation of the light and direction of the field is 53.0 pm/V, for light polarised at θ = 51° from z and φ = 30° from x, and a field at θ = 74° from z and φ = 30° from x. The clamped permittivity along that field is 109.", "Of that coefficient, taken as positive, the electrons give +16.8 pm/V and the ions +36.2. The ions' largest parts come from the vibrations at 86 cm⁻¹ (+29.8 pm/V, with its kinetic energy 53% on Se, 26% on Ge and 21% on Sn) and 52 cm⁻¹ (+4.64 pm/V, with 38% on Ge, 34% on Sn and 27% on Se).", "The electrons' refractive index n at low frequency is 5.300 for light polarised across c and 5.141 along it. A field E changes the refractive index n by −n³rE/2.", "The product n³r reaches 7616 pm/V, for about the same light and field as r.", "The ratio of n³r to the clamped permittivity along the field reaches 92.0 pm/V, for light polarised at θ = 53° from z and φ = 30° from x, and a field at θ = 28° from z and φ = 30° from x. There n is 5.240, the clamped permittivity is 56.8, and r is 36.3 pm/V, of which the electrons give +14.7 pm/V and the ions +21.6. The ions' largest parts come from the vibrations at 86 cm⁻¹ (+14.3 pm/V, with its kinetic energy 53% on Se, 26% on Ge and 21% on Sn) and 143 cm⁻¹ (+4.66 pm/V, with 54% on Se, 28% on Ge and 18% on Sn).", "The remaining notes are on the crystal's structure and ground state.", "In r²SCAN+rVV10, a gap as narrow as this crystal's is often half the real one, or less."]}, "run_times": {"this_property": ["r²SCAN DFPT Raman tensors and χ⁽²⁾ with their ground state (6 atoms, 108 k-points, 1,372-point k-mesh for the density and further k-points of its own for the field's response): 13 min on 16 vCPUs (Intel Xeon).", "r²SCAN+rVV10 finite-difference Γ-point phonons with their ground state (6 atoms, 243 k-points): 76 s on 16 vCPUs (Intel Xeon).", "r²SCAN DFPT permittivity and Born charges with their ground state (6 atoms, 243 k-points, 1,125-point k-mesh for the density and further k-points of its own for the field's response): 2.0 min on 16 vCPUs (AMD EPYC).", "Together these used 4.2 vCPU-hours."]}}